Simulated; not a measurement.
{"material": "amorphous Ge₁₆As₉P₇Se₆₈", "nominal_atomic_percent": {"As": 9.0, "Ge": 16.0, "P": 7.0, "Se": 68.0}, "how_its_cells_were_made": "A learned potential (a NEP) cooled 6 melts of about 100 atoms (starting temperature 1200 K) at 0.7 K/ps, under 0.3 GPa, and another, PET-MAD, annealed them. VASP, in r²SCAN+rVV10 without spin, then relaxed each glass's atoms and volume at 0 K. The melts were cooled under a load, which was chosen to bring six trial glasses near their measured densities. So fast a quench leaves more disorder than a real glass has, and the composition may really crystallise or unmix.", "cells": 6, "density": {"method": "The volume that VASP's r²SCAN+rVV10 gave after the learned potential's quench.", "known_error": "It was about 4% under the measured density in 32 chalcogenide glasses and films.", "g_per_cm3": 4.12}, "thermal_conductivity": {"method": "Calculated by the harmonic theory of Allen and Feldman, in r²SCAN+rVV10 without spin, by our plane-wave PAW DFT code. That relaxed each cell's atoms again at its volume, to 0.003 eV/Å, and found its force constants by perturbation theory, at 300 eV and Γ. They were interpolated to 4×4×4 wavevectors, with the long-ranged forces of the Born charges. A mode's diffusivity sums its couplings to the others by the heat flux, and we gave that sum's delta function a Gaussian's standard deviation of 0.4 to 0.41 meV, which is four spacings of the lower half of the modes. The modes have Bose–Einstein statistics, and the structure is frozen at every temperature. Anharmonicity, the long free paths of sound waves, any electrons' heat and a film's interfaces are left out.", "known_error": "It usually reads low, and it failed its check on changes. For about 35 chalcogenide glasses and films at room temperature, it gave a median of about 0.75 of the measured value, and 0.6 to 1.15 for eight in ten. Most bulk selenides read about 0.7, as did Ge₂Sb₂Te₅, the best-measured film, while one laboratory's films and two Te-rich glasses mostly read high. It followed the changes among bulk Ge–Ga–Se glasses, but among like tellurides it did worse than assuming none. Other temperatures are unchecked, and many such glasses soften or crystallise below 600 K.", "numerical_tests": "In tests on about ten chalcogenide cells, another k-point moved the value at 300 K by up to 4%, and the recommended 500 eV by about 1% at most. Leaving out the Born charges' forces lowered it by 2 to 6%. VASP's force constants, with our own sum, gave 7% more in one cell. Twice the atoms moved GeSe₂'s by −1 ± 3%.", "cautions": ["Some of these results are doubtful; see the notes after them."], "at_300_k_w_per_m_k": 0.142, "its_standard_error_over_the_cells": 0.002, "by_cell_at_300_k_w_per_m_k": {"1": 0.135, "2": 0.144, "3": 0.143, "4": 0.145, "5": 0.146, "6": 0.139}, "thermal_diffusivity_at_300_k_mm2_per_s": 0.109, "by_temperature_w_per_m_k": {"100 K": 0.128, "150 K": 0.136, "200 K": 0.139, "250 K": 0.141, "300 K": 0.142, "400 K": 0.143, "500 K": 0.144, "600 K": 0.144}, "notes_on_the_results": {"cautions": ["In cell 1, some interpolated modes away from Γ are imaginary, and are left out."]}}, "minimum_thermal_conductivity": {"method": "Cahill and Pohl's formula, for comparison, with the speeds of sound from Voigt's averages of VASP's r²SCAN+rVV10 elastic constants. For those a learned potential proposed how the ions follow a strain.", "known_error": "It reads high. For about 35 chalcogenides, the value at 300 K was a median 1.3 times the measured one, and 1.1 to 2.1 for eight in ten. Such cells' Young's moduli average about 14% under the measured ones, so the speeds are probably a little low.", "longitudinal_and_transverse_speeds_km_per_s": [2.23, 1.21], "at_300_k_w_per_m_k": 0.26, "at_high_temperature_w_per_m_k": 0.27}, "thermodynamics": {"method": "Our harmonic sums over the same r²SCAN+rVV10 modes of our DFT code, at constant volume.", "known_error": "They weren't checked against measurements. They leave out anharmonicity, expansion, the glass transition and the configurational entropy.", "heat_capacity_j_per_g_k": {"100 K": 0.222, "150 K": 0.269, "200 K": 0.293, "250 K": 0.307, "300 K": 0.315, "400 K": 0.324, "500 K": 0.328, "600 K": 0.33}, "vibrational_entropy_at_300_k_j_per_k_and_mole_of_atoms": 39.9, "zero_point_energy_mev_per_atom": 29.2}, "vibrations": {"method": "Our sums over the same harmonic r²SCAN+rVV10 modes and Allen–Feldman diffusivities of our DFT code, with the cells pooled. A participation ratio is 1 where all atoms share a mode's energy equally.", "known_error": "They weren't checked against measurements. In four cells of various glasses, VASP's wavenumbers agreed within about 5 cm⁻¹ (root mean square). So small a cell describes the lowest band poorly, and overstates a localised mode's participation ratio.", "columns": ["per cent of the modes", "their mean diffusivity in mm²/s", "per cent of the conductivity at 300 K", "their mean participation ratio at Γ", "per cent of the infrared intensity at Γ, by the Born charges of every cell"], "by_wavenumber_per_cm": {"0 to 50": [15.9, 0.294, 45.6, 0.44, 1.2], "50 to 100": [24.8, 0.151, 36.2, 0.43, 4.9], "100 to 150": [16.3, 0.071, 10.9, 0.33, 5.7], "150 to 200": [5.7, 0.012, 0.6, 0.09, 5.1], "200 to 250": [12.5, 0.019, 2.1, 0.1, 28.9], "250 to 300": [15.5, 0.03, 4.0, 0.14, 33.8], "300 to 350": [5.4, 0.012, 0.5, 0.06, 10.6], "350 to 400": [2.7, 0.003, 0.1, 0.03, 4.8], "400 to 450": [0.7, 0.001, 0.0, 0.02, 1.6], "450 to 500": [0.4, 0.003, 0.0, 0.02, 3.0], "500 to 550": [0.1, 0.003, 0.0, 0.01, 0.3]}}, "dielectric_response": {"method": "Perturbation theory in r²SCAN+rVV10 by our DFT code, on one shifted k-point, with the ions' part from the harmonic modes at Γ. One soft mode can dominate that part in a cell, so these are medians over every cell.", "known_error": "These weren't checked against measurements, and defect levels in a quenched cell's gap can inflate them. In 99 chalcogenide cells the electronic constant was a median 6% above that of a method in VASP, and the static one 9%.", "electronic_dielectric_constant": 6.95, "static_dielectric_constant": 10.1, "mean_born_charges_e": {"As": 1.71, "Ge": 2.43, "P": 1.46, "Se": -0.95}}, "run_times": ["r²SCAN+rVV10 relaxation, perturbation theory with a field and Allen–Feldman sums in our DFT code, 6 runs (100 atoms): 933 to 1,154 s each on 16 vCPUs (AMD EPYC)."]}